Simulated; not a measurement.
{"formula": "C", "space_group": "Fd-3m", "property": "the optical frequencies, with the atoms that move in each", "method": {"name": "lattice dynamics at Γ, starting from the crystal as relaxed in LDA", "program": "our DFT code", "run_in": "LDA", "as_run": ["Our DFT code calculated the vibrations at Γ by perturbation theory in LDA, for the relaxed crystal."], "in_general": "The harmonic frequencies at the zone centre of the primitive cell are calculated in the ground state's own method and magnetic order, for a metal or an insulator. They leave out the longitudinal shift, anharmonicity and the rest of the zone, so they can't show that a crystal is stable. Against 15 or more crystals' measurements, r²SCAN's and HSE06's highest frequency was typically 2 or 3% off, more if soft. Our DFT code gives the force constants, or VASP the forces on displaced atoms, from which our own scripts take them. The scripts impose the crystal's symmetry and the acoustic sum rule, and find the modes."}, "notes": ["Our DFT code calculated the vibrations at Γ by perturbation theory in LDA, for the relaxed crystal."], "structure": {"origin_choice": 2, "cell": {"a": 3.532}, "sites": [["C", "8a", 0.125, 0.125, 0.125]], "relaxed_in": "LDA", "starting_structure": "a measured one from the Crystallography Open Database"}, "values": {"lowest_optical_vibration_at_Γ_in_cm⁻¹": 1323, "highest_vibration_at_Γ_without_the_longitudinal_shift_in_cm⁻¹": 1323}, "notes_on_the_results": {"notes": ["Optical vibrations at Γ in cm⁻¹: 1323 (×3).", "The root mean square of all the frequencies at Γ, with the three acoustic ones as zero, is 936 cm⁻¹."]}, "run_times": {"this_calculation": ["Our DFT code, LDA DFPT Γ-point phonons with their ground state (2 atoms, 9×9×9 k-mesh): 1 s on 4 vCPUs (Intel Xeon)."]}}